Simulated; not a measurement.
{"formula": "BaCuGaP2", "space_group": "C2/m", "property": "spin–orbit splittings at the band edges", "method": {"name": "r²SCAN with spin–orbit coupling", "program": "dft", "known_error": "In our tests on 11 semiconductors with no atom heavier than tellurium, r²SCAN's split-off energies were typically 5% under the measured ones (in Carrier and Wei, arXiv:cond-mat/0403409), while its gaps are usually too narrow, and its spin splittings have had only one test against measurement (Sakano et al., arXiv:1205.3005)."}, "notes": ["The bands, and so the gap, were made self-consistent with spin–orbit coupling, with no atom moved.", "The crystal has an inversion, which with time reversal keeps every level twofold, so no band's spins are split.", "Coordinates of k are in the reciprocal axes of the conventional cell."], "caution": "The crystal's structure or ground state is in some doubt; see the notes after the results.", "values": {"r²SCAN_gap_without_the_coupling_eV": 0.1, "r²SCAN_gap_with_the_coupling_eV": 0.1, "valence_top_at": "zone-boundary point k = (0, 0, 0.5)", "conduction_bottom_at": "near k = (0.81, 0, 0.19)", "valence_spin_splitting_meV": 0, "valence_spin_splitting_coefficient_α_eV_Å": 0, "conduction_spin_splitting_meV": 0, "conduction_spin_splitting_coefficient_α_eV_Å": 0}, "structure": {"cell": {"a": 12.306, "b": 4.018, "c": 9.104, "beta": 98.49}, "sites": [["Ba", "4i", 0.1578, 0, 0.1813], ["Cu", "4i", 0.1675, 0, 0.5679], ["Ga", "4i", 0.4438, 0, 0.3247], ["P", "4i", 0.1196, 0, 0.8172], ["P", "4i", 0.369, 0, 0.5644]], "relaxed_in": "r²SCAN", "starting_structure": "a calculated one from the Alexandria database"}, "ground_state": {"method": "r²SCAN", "program": "dft", "energy_above_hull_meV_per_atom": 45, "magnetic_order": "none"}, "notes_on_the_results": {"notes": ["Without the coupling, neither edge is a threefold level that lies clear of the other bands, so no split-off energy is given.", "The remaining notes are on the crystal's structure and ground state.", "In r²SCAN, a gap as narrow as this crystal's is often half the real one, or less."]}, "run_times": {"this_property": ["r²SCAN+SOC single point with band energies (10 atoms, 80 k-points, with a search for the band edges over many further k-points): 18 s on 16 vCPUs (AMD EPYC)."]}}